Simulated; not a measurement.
{"material": "amorphous SiO₂/largely crystalline HfO₂ with an oxide layer of 75% Nd and 25% Sm", "family": "dipole layers between amorphous silica and largely crystalline hafnia", "design": {"dopant": "Sm", "codopant": "Nd", "share": 75}, "added_cations_1e14_per_cm2": {"Nd": 5.44, "Sm": 1.81}, "method": "Learned potentials made this structure. NEP89 quenched the two films, and PET-MAD relaxed them, and then, with every mass set to 25 u, melted the middle of the stack at 5000 K, held it at 3200 K for 4.5 ps, cooled it to 1400 K in 9 ps and then to 100 K, and relaxed it. r²SCAN in our DFT code at 500 eV (PAW, Γ point, dipole correction) then relaxed it for up to 12 steps, towards 0.12 eV/Å. Atoms tagged 0 stayed where the potentials put them, and those tagged 2 moved as one body. The undoped stacks' and crystalline oxides' values were calculated beforehand in our DFT code, with the same PAW files. A threshold shift is the vacuum step of a blank, which is the same stack with a layer of HfO₂, less this stack's. The learned potential is poor for open 4f shells, so it melted La in place of Nd, and only the DFT relaxation tells the two apart. There Nd is trivalent, with its 4f electrons held in the core, so their levels are left out of the gap. The learned potential is poor for open 4f shells, so it melted Y in place of Sm, and only the DFT relaxation tells the two apart. There Sm is trivalent, with its 4f electrons held in the core, so their levels are left out of the gap.", "check_against_measurements": "This method missed its check: for six elements, differences between mean shifts were 0.32 V off, where 0.25 was allowed and predicting no change gives 0.44. That supports a large change's direction, and not its size. The other quantities are unchecked. No measured shift was compared for Nd. No measured shift was compared for Sm.", "limits": "There is no silicon channel, gate metal or fixed charge, and the layer was put at the interface by hand. The potentials have no explicit long-range electrostatics. PET-MAD's energies favour large dipoles more than r²SCAN's do, so it probably exaggerates differences between layers. The slab's free faces can set its gap. The melt's height is fixed by an assumed volume for each oxide, which the added thickness mostly repeats.", "note": "This is one small glass. Its step scatters from glass to glass by 0.6 to 1.2 V, depending on the layer, so only the mean of many is a prediction. A state's shares are as our DFT code divides it among the atoms, and another division would give other shares.", "caution": "Some of these results are doubtful; see the notes after them.", "zero_of_the_shifts": "The blank only adds HfO₂ to HfO₂, which should shift nothing, yet its vacuum step lies 0.26 ± 0.05 V from that of the stack with no layer, for an unknown cause. So the zero of these shifts is unsure by about that much, and those from the blank were mostly more negative than the measured ones.", "threshold_shift_of_all_cells_V": {"mean": -0.48, "standard_error": 0.07, "cells": 128, "mean_from_the_stack_with_no_layer": -0.215}, "r2SCAN": {"vacuum_step_hafnia_less_silica_eV": 0.508, "slab_gap_eV": 3.478, "highest_filled_state_shares": {"O": 0.95, "Si": 0.0, "Hf": 0.04, "Nd": 0.0, "Sm": 0.0}, "lowest_empty_state_shares": {"O": 0.62, "Si": 0.07, "Hf": 0.04, "Nd": 0.12, "Sm": 0.16}, "threshold_shift_V": -1.738, "largest_force_left_eV_per_angstrom": 0.072, "dopants": {"Nd": {"effective_coordination_number": 5.65, "oxygen_bond_angstrom": 2.384, "share_of_its_oxygens_on_Si": 0.29, "share_of_its_oxygens_on_Hf": 0.75}, "Sm": {"effective_coordination_number": 4.99, "oxygen_bond_angstrom": 2.311, "share_of_its_oxygens_on_Si": 0.45, "share_of_its_oxygens_on_Hf": 0.55}}, "Si_O_Si_bridges": 42, "oxygens_on_one_Si": 12, "O_O_bonds": 0}, "structure_from_the_learned_potentials": {"cell_angstrom": [10.5, 10.5, 29.0], "elements": "O Si O O Si Si O O O O O Si O Si O Si O O Si O O O O Si Si O Si O Si O Si O O O Si Si O O Si O O O Si O Si O Si Si Si O O O Si Si O O O Si O O O O O O O Si O O O O O O O O O Hf Hf O O O O O O O O Hf O O O O O O O Hf O O O O O O Hf Hf O O O O Hf O Hf Hf O O O Hf Hf O O O O Hf O O O Hf O Hf O O O Hf Hf Hf O Hf O Hf O Hf Hf Hf Hf O O Hf O Nd Nd O O O Nd Sm Sm Nd Nd O O O O Nd O O O O", "tags": "10000011001001100010110110111100101010111001000100110000111000100000101021221112222212211222121221111221111112211112122111212222222222111122111111111111111111111111", "positions_angstrom": [[8.311, 9.409, 9.461], [5.124, 1.172, 6.042], [5.323, 3.706, 8.38], [8.865, 1.651, 5.745], [7.66, 2.62, 6.264], [10.136, 1.412, 6.715], [6.051, 10.04, 10.86], [8.227, 0.92, 12.287], [8.237, 4.099, 6.011], [4.528, 6.225, 8.386], [6.22, 0.246, 14.598], [8.641, 9.618, 7.872], [7.549, 8.554, 5.02], [4.17, 7.166, 14.603], [2.605, 3.476, 12.223], [0.167, 6.698, 8.406], [8.772, 8.165, 7.17], [3.753, 8.69, 8.847], [3.002, 10.082, 9.248], [9.89, 0.076, 7.593], [9.514, 4.118, 9.826], [3.739, 7.194, 16.208], [0.75, 8.021, 7.61], [1.399, 7.453, 13.848], [1.6, 9.711, 11.915], [2.434, 0.303, 7.906], [7.125, 8.87, 10.497], [7.652, 8.427, 11.96], [2.136, 3.943, 10.77], [3.345, 4.439, 9.828], [5.025, 7.752, 8.43], [9.002, 6.321, 5.202], [6.164, 2.021, 10.18], [10.246, 2.674, 7.744], [9.748, 1.239, 11.818], [6.013, 2.256, 8.577], [9.576, 1.571, 10.179], [3.163, 4.462, 6.983], [10.323, 2.761, 9.356], [1.034, 5.091, 11.224], [3.901, 0.695, 10.032], [3.552, 1.296, 5.662], [1.809, 5.321, 6.68], [1.216, 8.229, 12.44], [9.44, 5.14, 6.23], [1.423, 5.681, 8.233], [2.34, 0.419, 6.296], [10.013, 5.42, 10.756], [8.935, 7.883, 5.561], [7.305, 10.165, 7.147], [1.843, 9.674, 10.303], [0.252, 0.078, 12.157], [4.047, 4.688, 8.375], [1.264, 8.144, 6.061], [5.156, 1.198, 7.68], [0.493, 4.634, 5.96], [6.208, 7.84, 9.572], [5.192, 0.87, 10.99], [4.944, 1.409, 12.459], [9.471, 5.82, 7.707], [0.996, 1.225, 5.89], [10.416, 8.448, 5.157], [8.932, 5.319, 11.909], [2.024, 6.709, 5.814], [6.22, 2.295, 5.552], [6.49, 9.203, 6.099], [7.465, 2.416, 7.868], [5.609, 8.139, 6.955], [10.153, 6.816, 9.928], [2.268, 9.375, 5.773], [1.345, 2.839, 9.87], [5.518, 10.246, 5.364], [4.454, 5.031, 23.93], [0.887, 5.007, 20.277], [6.939, 10.28, 22.162], [8.414, 3.281, 23.549], [5.7, 6.569, 19.519], [9.604, 3.468, 18.666], [6.814, 3.246, 18.511], [1.689, 3.277, 22.163], [4.456, 8.529, 23.926], [6.936, 3.282, 22.166], [9.661, 3.289, 21.962], [4.457, 1.53, 23.927], [1.308, 1.483, 17.855], [5.824, 5.031, 22.457], [4.414, 10.282, 21.97], [3.068, 2.634, 19.68], [5.519, 0.188, 18.009], [1.689, 6.777, 22.166], [2.014, 1.525, 23.977], [9.709, 1.532, 23.915], [5.664, 1.566, 20.309], [0.575, 5.028, 22.448], [1.92, 6.899, 17.932], [7.268, 8.532, 23.978], [2.013, 5.025, 23.978], [6.903, 6.134, 18.11], [3.084, 0.066, 15.968], [4.211, 2.054, 15.027], [1.202, 3.185, 19.372], [0.578, 8.526, 22.446], [4.41, 6.783, 21.971], [0.983, 2.352, 15.273], [5.571, 8.55, 20.141], [5.271, 6.038, 14.326], [0.625, 10.363, 19.173], [4.302, 3.327, 17.419], [7.798, 9.933, 13.791], [0.579, 1.527, 22.445], [7.269, 1.53, 23.976], [9.292, 0.455, 18.546], [2.857, 9.754, 18.836], [4.656, 10.289, 19.671], [3.139, 5.333, 17.154], [2.014, 8.528, 23.977], [0.512, 8.574, 20.206], [6.938, 6.78, 22.167], [1.691, 10.278, 22.16], [8.28, 4.647, 17.551], [6.676, 4.049, 12.948], [9.583, 6.352, 18.196], [9.707, 5.033, 23.922], [4.894, 3.383, 19.507], [9.709, 8.529, 23.918], [8.415, 6.779, 23.55], [4.409, 3.286, 21.972], [9.662, 6.781, 21.961], [7.267, 5.03, 23.98], [3.159, 3.276, 23.556], [8.415, 10.279, 23.547], [5.826, 1.53, 22.455], [9.665, 10.281, 21.961], [3.161, 10.276, 23.553], [7.892, 8.178, 14.719], [2.465, 8.888, 16.922], [0.429, 1.555, 20.345], [0.55, 6.738, 19.38], [3.161, 6.776, 23.556], [5.827, 8.531, 22.455], [4.195, 0.153, 14.148], [9.975, 2.726, 12.429], [6.02, 4.881, 20.436], [2.619, 2.333, 16.421], [0.582, 9.274, 17.435], [0.798, 4.132, 13.877], [6.195, 1.8, 16.588], [2.778, 10.347, 12.768], [4.543, 8.659, 14.195], [8.25, 2.898, 16.328], [4.493, 3.822, 13.547], [7.888, 3.22, 11.563], [9.858, 1.443, 16.534], [8.354, 2.058, 19.995], [7.568, 6.203, 13.688], [1.407, 8.382, 15.173], [4.15, 5.519, 18.877], [8.565, 5.581, 15.772], [2.863, 4.33, 15.344], [9.605, 7.75, 16.162], [0.171, 6.437, 14.117], [1.693, 4.058, 17.594], [2.827, 6.642, 13.763], [9.113, 10.493, 15.106]]}, "structure_after_r2SCAN": {"cell_angstrom": [10.5, 10.5, 29.0], "elements": "O Si O O Si Si O O O O O Si O Si O Si O O Si O O O O Si Si O Si O Si O Si O O O Si Si O O Si O O O Si O Si O Si Si Si O O O Si Si O O O Si O O O O O O O Si O O O O O O O O O Hf Hf O O O O O O O O Hf O O O O O O O Hf O O O O O O Hf Hf O O O O Hf O Hf Hf O O O Hf Hf O O O O Hf O O O Hf O Hf O O O Hf Hf Hf O Hf O Hf O Hf Hf Hf Hf O O Hf O Nd Nd O O O Nd Sm Sm Nd Nd O O O O Nd O O O O", "tags": "10000011001001100010110110111100101010111001000100110000111000100000101021221112222212211222121221111221111112211112122111212222222222111122111111111111111111111111", "positions_angstrom": [[8.32, 9.406, 9.45], [5.124, 1.172, 6.042], [5.323, 3.706, 8.38], [8.865, 1.651, 5.745], [7.66, 2.62, 6.264], [10.136, 1.412, 6.715], [6.078, 9.981, 10.879], [8.421, 0.698, 12.254], [8.237, 4.099, 6.011], [4.528, 6.225, 8.386], [6.446, 0.177, 14.475], [8.641, 9.618, 7.872], [7.549, 8.554, 5.02], [4.373, 7.115, 14.318], [2.619, 3.439, 12.187], [0.167, 6.698, 8.406], [8.772, 8.165, 7.17], [3.753, 8.69, 8.847], [3.001, 10.075, 9.228], [9.89, 0.076, 7.593], [9.534, 4.062, 9.806], [3.937, 7.12, 15.918], [0.75, 8.021, 7.61], [1.564, 7.39, 13.62], [1.736, 9.667, 11.844], [2.434, 0.303, 7.906], [7.153, 8.824, 10.474], [7.718, 8.314, 11.888], [2.14, 3.946, 10.757], [3.36, 4.474, 9.835], [5.025, 7.752, 8.43], [9.002, 6.321, 5.202], [6.184, 1.951, 10.145], [10.246, 2.674, 7.744], [9.905, 1.175, 11.832], [6.013, 2.256, 8.577], [9.726, 1.49, 10.184], [3.163, 4.462, 6.983], [10.37, 2.729, 9.358], [0.999, 5.048, 11.225], [3.924, 0.67, 9.994], [3.552, 1.296, 5.662], [1.809, 5.321, 6.68], [1.197, 8.208, 12.272], [9.44, 5.14, 6.23], [1.423, 5.681, 8.233], [2.34, 0.419, 6.296], [9.975, 5.371, 10.741], [8.935, 7.883, 5.561], [7.305, 10.165, 7.147], [1.806, 9.682, 10.217], [0.591, 0.232, 12.238], [4.047, 4.688, 8.375], [1.264, 8.144, 6.061], [5.156, 1.198, 7.68], [0.493, 4.634, 5.96], [6.228, 7.824, 9.536], [5.211, 0.806, 10.947], [5.029, 1.426, 12.386], [9.471, 5.82, 7.707], [0.996, 1.225, 5.89], [10.416, 8.448, 5.157], [8.835, 5.27, 11.837], [2.024, 6.709, 5.814], [6.22, 2.295, 5.552], [6.49, 9.203, 6.099], [7.465, 2.416, 7.868], [5.609, 8.139, 6.955], [10.133, 6.779, 9.92], [2.268, 9.375, 5.773], [1.408, 2.855, 9.802], [5.518, 10.246, 5.364], [4.772, 4.905, 23.577], [1.206, 4.884, 19.957], [7.256, 10.154, 21.81], [8.731, 3.154, 23.196], [6.009, 6.469, 19.161], [9.905, 3.372, 18.442], [7.119, 3.099, 18.214], [2.006, 3.151, 21.811], [4.774, 8.403, 23.574], [7.253, 3.155, 21.814], [9.979, 3.162, 21.609], [4.774, 1.404, 23.574], [1.542, 1.309, 17.628], [6.141, 4.905, 22.104], [4.732, 10.156, 21.617], [3.4, 2.434, 19.254], [5.647, 0.232, 17.638], [2.006, 6.651, 21.813], [2.332, 1.399, 23.624], [10.026, 1.406, 23.563], [6.008, 1.447, 19.977], [0.893, 4.901, 22.096], [2.084, 6.761, 17.614], [7.586, 8.405, 23.625], [2.331, 4.898, 23.626], [7.141, 5.933, 17.709], [3.281, -0.108, 15.721], [4.397, 1.956, 14.88], [1.504, 3.047, 19.122], [0.896, 8.4, 22.094], [4.728, 6.656, 21.618], [1.266, 2.178, 15.082], [5.881, 8.47, 19.741], [5.382, 5.897, 14.046], [0.831, 10.214, 18.957], [4.617, 3.37, 17.092], [7.89, 9.606, 13.685], [0.896, 1.4, 22.093], [7.587, 1.403, 23.624], [9.493, 0.286, 18.372], [3.098, 9.594, 18.564], [4.919, 10.197, 19.325], [3.383, 5.248, 16.885], [2.332, 8.402, 23.624], [0.795, 8.417, 19.915], [7.255, 6.654, 21.814], [2.009, 10.151, 21.808], [8.59, 4.455, 17.291], [6.815, 3.749, 13.258], [9.789, 6.248, 17.913], [10.025, 4.906, 23.57], [5.229, 3.256, 19.192], [10.026, 8.402, 23.565], [8.732, 6.652, 23.198], [4.726, 3.159, 21.619], [9.979, 6.655, 21.609], [7.584, 4.904, 23.627], [3.477, 3.15, 23.203], [8.732, 10.152, 23.194], [6.144, 1.403, 22.102], [9.982, 10.154, 21.609], [3.479, 10.15, 23.2], [7.919, 7.91, 14.717], [2.648, 8.746, 16.71], [0.692, 1.44, 20.042], [0.753, 6.597, 19.105], [3.478, 6.65, 23.203], [6.144, 8.404, 22.102], [4.418, 0.03, 14.024], [10.025, 2.676, 12.452], [6.315, 4.771, 20.079], [2.834, 2.205, 16.28], [0.749, 9.177, 17.183], [0.866, 4.04, 13.868], [6.398, 1.838, 16.259], [3.09, 10.071, 12.568], [4.933, 8.562, 13.955], [8.555, 2.677, 16.065], [4.533, 3.719, 13.45], [7.87, 3.028, 11.641], [10.107, 1.089, 16.237], [8.655, 1.958, 19.712], [7.688, 5.922, 13.747], [1.577, 8.29, 14.955], [4.399, 5.525, 18.585], [9.022, 5.277, 15.482], [2.984, 4.316, 15.062], [9.87, 7.601, 15.892], [0.382, 6.337, 13.926], [1.976, 3.907, 17.344], [3.037, 6.714, 13.418], [9.415, 10.004, 14.821]]}, "notes_on_the_results": {"known_limit": "Where our DFT code holds a lanthanide's 4f shell in the core, it uses pslibrary's PAW files with an added f projector. That projector was set by agreement with VASP, so a repeat in VASP isn't wholly independent. "}, "run_times": ["melt and quench of 2 cells with the learned potential PET-MAD, 64 runs (164 atoms): 2,916 to 4,838 s each on 4 vCPUs (AMD EPYC, Intel Xeon).", "r²SCAN relaxation in our DFT code, 128 runs (164 atoms): 154 to 1,115 s each on 16 vCPUs (AMD EPYC, Intel Xeon).", "HSE06 single point in our DFT code, 4 runs (164 atoms): 474 to 1,267 s each on 16 vCPUs (AMD EPYC, Intel Xeon)."]}